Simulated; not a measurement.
{"formula": "Tl2Ba2CaCu2O8", "space_group": "I4/mmm", "property": "relaxed structure and ground state", "method": {"name": "AM05", "program": "VASP 6.6.1", "in_general": "The crystal is relaxed with density functional theory in VASP, a plane-wave PAW code, using AM05, a GGA functional, with spin. DFT starts from a learned potential's guess (PET-MAD or PET-OMat) where that lies near the starting structure, and from the starting structure too where the guess goes far. A few collinear magnetic orders are tried wherever a moment survives, and the relaxation keeps the starting symmetry unless such an order lowers it. All this is at 0 K, for perfectly ordered crystals, without zero-point energy, spin–orbit coupling, a Hubbard U or long-range dispersion forces. VASP gives the energies, forces and stresses, and our own optimiser moves the atoms and the cell, with the stress corrected for the finite cutoff."}, "values": {"volume_Å3_per_atom": 14.65, "density_g_per_cm3": 7.39, "band_gap_eV": 0.0, "magnetic_order": "none"}, "structure": {"cell": {"a": 3.832, "c": 29.932}, "sites": [["Tl", "4e", 0, 0, 0.288], ["Ba", "4e", 0, 0, 0.1163], ["Ca", "2a", 0, 0, 0], ["Cu", "4e", 0, 0, 0.45], ["O", "4e", 0, 0, 0.2196], ["O", "4e", 0, 0, 0.3547], ["O", "8g", 0, 0.5, 0.052]], "relaxed_in": "AM05", "starting_structure": "a calculated one from the Materials Project", "before_relaxation": {"space_group": "I4/mmm", "cell": {"a": 3.889, "c": 30.404}, "sites": [["Tl", "4e", 0, 0, 0.2877], ["Ba", "4e", 0, 0, 0.1172], ["Ca", "2a", 0, 0, 0], ["Cu", "4e", 0, 0, 0.4494], ["O", "4e", 0, 0, 0.2193], ["O", "4e", 0, 0, 0.3544], ["O", "8g", 0, 0.5, 0.0521]]}}, "notes_on_the_results": {"notes": ["Relaxed Tl₂Ba₂CaCu₂O₈: space group I4/mmm, 15 atoms in the primitive cell, 14.65 Å³ per atom, 7.39 g/cm³", "Neighbours: Tl has 6 O (1 at 2.00, 1 at 2.05 and 4 at 2.72 Å, the nearest two 180° apart). Ba has 9 O (4 at 2.71, 4 at 2.85 and 1 at 3.09 Å). Ca has 8 O at 2.47 Å [CaO₈ cube]. Cu has 5 O (4 at 1.92 and 1 at 2.85 Å) [CuO₄ square]. O1 has 5 Tl (1 at 2.05 and 4 at 2.72 Å) and 1 Ba at 3.09 Å. O2 has 1 Tl at 2.00 Å, 4 Ba at 2.85 Å and 1 Cu at 2.85 Å. O3 has 2 Cu at 1.92 Å (176° apart), 2 Ca at 2.47 Å and 2 Ba at 2.71 Å. The shortest Cu–Cu distance is 2.99 Å, Ca–Cu 3.10 Å, Ba–Cu 3.36 Å, Ba–Ca 3.48 Å, Tl–Tl 3.54 Å, Ba–Ba 3.83 Å, Ca–Ca 3.83 Å and Tl–Ba 3.94 Å.", "Elemental O couldn't be calculated in AM05, so there is no formation energy.", "Magnetism: no moments. No lower state came from starting with parallel or opposed spins.", "Band gap (AM05): none, so it is a metal. The density of states at the Fermi level, averaged over about 0.1 eV, is 0.14 per eV per atom."]}, "run_times": {"this_calculation": ["VASP, AM05 single point, 12 runs: from 34 s (15 atoms, 25 k-points, spin-polarised, light settings) to 10 min (30 atoms, 100 k-points, spin-polarised, light settings) on 32 vCPUs, summing to 35 min.", "The learned potential PET-OMat, finite-difference Hessian to precondition DFT's relaxation (15 atoms): 12 s on 4 vCPUs (AMD EPYC).", "VASP, AM05 relaxation (15 atoms, 121 k-points, 4 steps): 4.4 min on 32 vCPUs (AMD EPYC).", "VASP, AM05 single point with band energies (15 atoms, 200 k-points, bands at 71 k-points): 3.2 min on 32 vCPUs (Intel Xeon).", "Together these used 23 vCPU-hours."]}}